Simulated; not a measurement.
{"formula": "FrSr2Nb3O10", "space_group": "P4/mmm", "property": "relaxed structure and formation energy", "method": {"name": "r²SCAN", "program": "dft", "known_error": "On oxides and halides in our tests, it missed measured formation enthalpies by 0.07 eV per atom and volumes by 1% on average."}, "notes": ["A learned potential took the relaxation's first steps, and DFT finished it. No distortion of lower symmetry was looked for, except any that an order of spins or orbitals brings, so the crystal may be unstable against one.", "The values with spin–orbit coupling rest on a further run, with no atom moved. All the others leave it out.", "The hull is built from a list of measured and predicted phases of these elements, in the same method. Most of those were relaxed by a learned potential and then loosely by DFT, which in a few left the potential's cell as it was.", "A label such as Nb1 counts that element's sites, in the structure's order.", "Our list of phases has no other structure of this formula, so none was compared.", "Nearly all the compounds of Fr from which the hull is built are copies of like elements' compounds, so a missing competing phase is likelier than usual.", "Francium has no stable isotope, so this crystal is radioactive.", "The gap in r²SCAN is typically 20 to 30% too narrow, by our tests."], "values": {"formation_energy_eV_per_atom": -3.056, "energy_above_hull_meV_per_atom": 0, "band_gap_eV": 1.96, "gap_is_direct": false, "least_direct_gap_eV": 2.36, "density_g_per_cm3": 5.74, "volume_Å3_per_atom": 15.13, "magnetic_order": "none", "formation_energy_with_spin_orbit_eV_per_atom": -3.057, "band_gap_with_spin_orbit_eV": 1.96, "least_direct_gap_with_spin_orbit_eV": 2.35, "dimensions_of_bonding": 3, "is_polar": false, "nearest_neighbours_Å": {"Nb–O": 1.76, "Sr–O": 2.62, "Fr–O": 3.25}, "neighbours": {"Fr": "8 O at 3.25 Å [FrO₈ cube]", "Sr": "12 O (4 at 2.62, 4 at 2.81 and 4 at 2.97 Å) [SrO₁₂ cuboctahedron]", "Nb1": "6 O (2 at 1.95 and 4 at 1.97 Å) [NbO₆ octahedron]", "Nb2": "6 O (1 at 1.76, 4 at 2.02 and 1 at 2.39 Å) [NbO₆ octahedron, uneven bonds, angles 78 to 102°]", "O1": "2 Nb at 1.97 Å (180° apart) and 4 Sr at 2.97 Å", "O2": "1 Nb at 1.76 Å and 4 Fr at 3.25 Å", "O3": "2 Nb at 1.95 and 2.39 Å (180° apart) and 4 Sr at 2.81 Å", "O4": "2 Nb at 2.02 Å (157° apart) and 2 Sr at 2.62 Å"}, "shortest_distances_of_other_pairs_Å": {"Sr–Nb": 3.51, "Fr–Fr": 3.95, "Sr–Sr": 3.95, "Nb–Nb": 3.95}, "lowest_mixture_of_other_formulas": [{"formula": "Sr2Nb2O7", "space_group": "Cmc2_1", "share_of_atoms": 0.688, "formation_energy_eV_per_atom": -3.201, "structure_is_from": "the Materials Project"}, {"formula": "FrNbO3", "space_group": "P2_1/c", "share_of_atoms": 0.312, "formation_energy_eV_per_atom": -2.693, "structure_is_by_analogy": true}], "energy_above_that_mixture_meV_per_atom": -14}, "structure": {"cell": {"a": 3.949, "c": 15.52}, "sites": [["Fr", "1a", 0, 0, 0], ["Sr", "2g", 0, 0, 0.3572], ["Nb", "1d", 0.5, 0.5, 0.5], ["Nb", "2h", 0.5, 0.5, 0.2203], ["O", "2e", 0, 0.5, 0.5], ["O", "2h", 0.5, 0.5, 0.1068], ["O", "2h", 0.5, 0.5, 0.3745], ["O", "4i", 0, 0.5, 0.2464]], "relaxed_in": "r²SCAN", "before_relaxation": {"source": "a guess, made by putting other elements into another crystal's structure, with its cell estimated from like compounds, by learned potentials and a fit to DFT's volumes", "space_group": "P4/mmm", "cell": {"a": 3.951, "c": 15.553}, "sites": [["Fr", "1a", 0, 0, 0], ["Sr", "2g", 0, 0, 0.3572], ["Nb", "1d", 0.5, 0.5, 0.5], ["Nb", "2h", 0.5, 0.5, 0.2182], ["O", "2e", 0, 0.5, 0.5], ["O", "2h", 0.5, 0.5, 0.1043], ["O", "2h", 0.5, 0.5, 0.3739], ["O", "4i", 0, 0.5, 0.2454]]}}, "notes_on_the_results": {"notes": ["Through its 12 O, Sr shares faces with 5 Sr and 8 Nb, and corners with 8 Sr. Through its 6 O, Nb1 shares faces with 8 Sr, and corners with 6 Nb (Nb–O–Nb 180°). Through its 6 O, Nb2 shares faces with 4 Sr, and corners with 5 Nb (Nb–O–Nb 157 to 180°). That count leaves out Fr.", "The formation energy is relative to bcc Fr (a calculated form, as the solid has never been made), fcc Sr (ferromagnetic in r²SCAN, unlike the real metal; the moments lower that metal by about 8 meV per Sr atom), bcc Nb and O₂ molecules.", "The relaxed crystal is itself among the listed phases, one built by analogy with a form of CsSr₂Nb₃O₁₀.", "No moments survive from a start with parallel spins.", "The band gap is indirect, from A to Γ. The least direct gap lies at Γ."]}, "run_times": {"relaxation_and_ground_state": ["The learned potential PET-MAD, first guess at the structure, which DFT may not use (16 atoms): 13 s on 4 vCPUs (AMD EPYC).", "r²SCAN single point, 3 runs (16 atoms): from 8 s (32 k-points) to 31 s (36 k-points, spin-polarised) on 4 vCPUs (AMD EPYC), summing to 55 s.", "r²SCAN relaxation (16 atoms, 36 k-points, 7 steps): 62 s on 4 vCPUs (AMD EPYC).", "r²SCAN single point with band energies, 2 runs (16 atoms, 32 k-points): 8 s (bands at 6 k-points) and 18 s (bands at 41 k-points) on 4 vCPUs (AMD EPYC).", "r²SCAN+SOC single point with band energies (16 atoms, 32 k-points, bands at 10 k-points): 29 s on 16 vCPUs (AMD EPYC).", "Together these used 18 vCPU-minutes."]}}